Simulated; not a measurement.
{"property": "hyperfine couplings of a paramagnetic defect, as ESR and ENDOR would see them", "host": "Hf₀.₅Zr₀.₅O₂ in hafnia's polar orthorhombic form, with Hf and Zr in alternate (001) planes", "formula": "HfZrO4", "defect": "S on a site of O", "symbol": "S_O", "charge": 1, "spin_S": "1/2", "lies_on": "site 2 of O's 4 kinds (2 Hf and 1 Zr at a mean 2.11 Å in the crystal)", "method": "Every coupling is calculated by DFT, and not measured, in the plane-wave PAW program VASP 6.6.1 (a patched build), with the tensors as in Szász, Hornos, Marsman and Gali (Phys. Rev. B 88, 075202). Each is under its method's name: the screened hybrid HSE06; DD-PBE0, an unscreened hybrid with a share of 1/ε∞ = 0.205 of exact exchange (with ε∞ from r²SCAN in our DFT code); the meta-GGA r²SCAN; or the GGA PBEsol. With less exact exchange a trapped carrier tends to spread further. The cell has 144 sites, on r²SCAN's lattice from our DFT code, with the Γ point alone, a cutoff of 400 eV and the PAW files Hf_sv, O, S_GW and Zr_sv_GW. The starting structure and the spin came from an earlier search over sites, shapes and spins, in r²SCAN and HSE06 in our DFT code. HSE06 relaxed it at that spin, aiming at forces under 0.05 eV/Å. Each method was then made self-consistent at that one structure and spin, from HSE06's orbitals. The contact term includes VASP's perturbative term for the core's polarisation at O, which VASP finds with a GGA's potential in every method. It leaves out the frozen core's polarisation at Hf, S and Zr. No quadrupole coupling is given for Hf, as the field gradient there depends too much on the PAW file or on spin–orbit coupling. The calculation is scalar-relativistic, with no spin–orbit coupling, and so has no g shift and no orbital term. It has no vibrations either. Nuclear spins, moments and abundances are from EasySpin's table, after Stone (IAEA INDC(NDS)-0658 and 0650).", "lab_check": "For nuclei other than transition-metal guests' own, the method passed its check against 73 measured couplings of 45 centres: HSE06's median error in a coupling's size was 7%, with 65 within 30%. DD-PBE0's was 7%, r²SCAN's 10% and PBEsol's 19%. HSE06's median error in 16 measured quadrupole couplings' sizes was 8%, and 58 of 71 centres had the point group of their source's model. Signs weren't checked, and many of the measured values were read from abstracts or from others' tables. Another 8 measured centres have no finished calculation.", "known_error": "In tests in HSE06 on a few centres, the largest coupling of the atom with the most spin changed by up to 7% in a cell twice as large (5 centres, in SiC, AlN, Si₃N₄ and HfO₂), by up to 3% with a higher cutoff and finer grids (9 centres), and by under 1% when relaxed further (10). In the first two of those tests, weaker couplings changed by up to 11% and 6%. All of those were at the Γ point. For five more centres in smaller cells of InGaZnO₄, In₂O₃ and ZnO, three of them at a mean-value point, the higher cutoff and finer grids changed none by over 4%. In narrower gaps the spin reaches further, and the errors are larger: for Se⁺ in Si, in PBEsol, 512 sites on a mesh changed the nearest Si's coupling by about 20%, and a weaker one by over a factor of two. Each PAW file was tested on a few small radicals or free ions, against all-electron X2C in PySCF in the same functional, with the coupling's operator by our own code. Each isotope below has VASP's error in a for the worst test with s-like spin, and for the worst with pure p or d spin, whose a comes from polarisation alone, where there was such a test. Those errors are percentages of the all-electron HSE06 value, and a positive one lies on the side away from zero. With p or d spin, much of r²SCAN's and PBEsol's difference from HSE06 in a is this error in the core's treatment, so b and the atoms' spins compare the functionals more fairly. The field gradients weren't tested in that way. Quadrupole couplings of B, Zn, Ga, Ge and In may be somewhat off. Searching 47 defects again, with three times the random moves, found a state that was over 0.1 eV lower at 5 of their 154 stable charges (3%), all in oxides.", "definitions": "Couplings are for H = S·A·I, with the state's whole spin S, and include the sign of the isotope's magnetic moment. The isotropic part a is the contact term. The axial part b is half of the dipolar principal value of largest size, so an axial tensor has a + 2b along its axis and a − b across it. At g = 2, 28.0 MHz splits a line by 1 mT. Vzz is the electric field gradient's principal value of largest size, and η is |Vxx − Vyy|/|Vzz|. In the methods other than HSE06, b and Vzz are from the principal values whose axes lie nearest to HSE06's. An atom's spin is the net spin, in electrons, of all the space that is nearer to it than to any other atom, so a vacancy's is shared among its neighbours. The parts by angular momentum are those within its PAW sphere, which misses much of a diffuse orbital and can take in some of a neighbour's. Places are in Å from the defect's middle. They and the axes are in the Cartesian frame of the primitive cell below. A small v is a vacancy.", "notes": ["In the search this charge was never the lowest, at any Fermi level in the gap, so it would be seen only out of equilibrium, as after light or irradiation.", "A small a of Zr is rough, and wasn't used in finding the point group. The couplings were calculated with VASP's fine grid doubled. "], "structure_in_HSE06": {"in_words": "One S lies on a 3-fold site of O, with 2 Hf at 2.37 to 2.47 Å, 1 Zr at 2.50 Å and 8 O at 2.60 to 3.02 Å.", "atoms_as_element_x_y_z_spin": ["S 0.00 0.00 0.00 0.65", "Hf 0.90 2.08 0.71 -0.01", "Hf -2.06 -1.20 0.66 0.01", "Zr 0.45 -1.12 -2.19 -0.01", "O 2.49 0.76 -0.07 0.10", "O -0.88 -2.39 -0.72 0.00", "O -2.67 0.59 -0.13 0.11", "O 1.77 -1.97 -0.73 0.06", "O -1.44 -0.07 2.47 0.00", "O -0.78 2.70 -0.64 0.02", "O 1.27 0.80 2.47 0.02"]}, "spin_on_all_atoms_by_element": {"HSE06": {"Hf": -0.01, "O": 0.36, "S": 0.65, "Zr": -0.01}, "DD-PBE0": {"Hf": 0.0, "O": 0.37, "S": 0.64, "Zr": -0.01}, "r²SCAN": {"Hf": -0.01, "O": 0.4, "S": 0.61, "Zr": -0.01}, "PBEsol": {"Hf": 0.01, "O": 0.45, "S": 0.55, "Zr": 0.0}}, "isotopes": {"³³S": {"I": "3/2", "γ/2π_MHz/T": 3.272, "Q_barn": -0.0678, "natural_abundance_percent": 0.76, "tests_on_radicals": {"with s-like spin": {"all_electron_a_in_HSE06_MHz": 230, "VASP's_error_percent": {"HSE06": 1, "r²SCAN": -3, "PBEsol": 3}}, "with pure p spin": {"all_electron_a_in_HSE06_MHz": 34.3, "VASP's_error_percent": {"HSE06": -1, "r²SCAN": -18, "PBEsol": 18}}, "VASP's_error_in_b_in_HSE06_percent": 0}}, "¹⁷O": {"I": "5/2", "γ/2π_MHz/T": -5.774, "Q_barn": -0.0256, "natural_abundance_percent": 0.038, "tests_on_radicals": {"with s-like spin": {"all_electron_a_in_HSE06_MHz": -275, "VASP's_error_percent": {"HSE06": 3, "r²SCAN": 15, "PBEsol": 6}}, "with pure p spin": {"all_electron_a_in_HSE06_MHz": -58.8, "VASP's_error_percent": {"HSE06": 5, "r²SCAN": 69, "PBEsol": 19}}, "VASP's_error_in_b_in_HSE06_percent": 2}}, "¹⁷⁷Hf": {"I": "7/2", "γ/2π_MHz/T": 1.728, "Q_barn": 3.37, "natural_abundance_percent": 18.6, "tests_on_radicals": {"with pure d spin": "none", "with s-like spin": {"all_electron_a_in_HSE06_MHz": 511, "VASP's_error_percent": {"HSE06": 10, "r²SCAN": 10, "PBEsol": 12}}, "VASP's_error_in_b_in_HSE06_percent": -7}}, "⁹¹Zr": {"I": "5/2", "γ/2π_MHz/T": -3.975, "Q_barn": -0.176, "natural_abundance_percent": 11.22, "tests_on_radicals": {"with pure d spin": {"all_electron_a_in_HSE06_MHz": 241, "VASP's_error_percent": {"HSE06": 16, "r²SCAN": 58}}, "with s-like spin": {"all_electron_a_in_HSE06_MHz": -255, "VASP's_error_percent": {"HSE06": -12, "r²SCAN": -9, "PBEsol": -10}}, "VASP's_error_in_b_in_HSE06_percent": 0}}}, "about_the_shells": "No symmetry was imposed on the runs. The approximate point group has those of the crystal's operations that keep the nearby atoms within 0.07 Å (0.2 Å in a flexible network, if its bonds match), and the main spins and their couplings within 15%, in HSE06 or on a mesh if one was run. Spins and tensors are averaged over it, since the supercell and its k-point often have less symmetry than the defect. Where they split like nuclei by more than that, the group found is too low. A shell is the nuclei of one element that lie about as far from the defect's middle and whose principal values match within about 5% of the largest, by symmetry or by chance. Its values are their mean, and its place, neighbours and axis are those of one of them. Only the defect's own atoms, those with the most spin and the most strongly coupled are given, and none that lies nearly as close to the defect's image in the next cell. The values are for one frozen structure, whose spin can be gathered on fewer atoms than ESR finds. A real centre that hops or tunnels between like distortions shows their average, and one on another of the host's sites may differ.", "approximate_point_group": "C1", "shells": [{"nucleus": "³³S", "count": 1, "role": "the defect's own and the one with the most spin in HSE06", "place_Å": "0.00 0.00 0.00", "neighbours": "2 Hf at 2.37 to 2.47 Å, 1 Zr at 2.50 Å and 2 O at 2.60 to 2.65 Å", "spin_on_each_atom": {"HSE06": 0.654, "DD-PBE0": 0.641, "r²SCAN": 0.61, "PBEsol": 0.546}, "spin_in_its_sphere_in_HSE06": {"s": 0.015, "p": 0.434}, "isotropic_a_MHz": {"HSE06": 27.0, "DD-PBE0": 23.1, "r²SCAN": 52.6, "PBEsol": 24.8}, "axial_b_MHz": {"HSE06": 69.8, "DD-PBE0": 68.5, "r²SCAN": 64.7, "PBEsol": 58.6}, "principal_values_in_HSE06_MHz": [166, -43.2, -42.4], "axis_of_b_in_HSE06": "0.89 -0.42 0.21", "quadrupole_coupling_eQVzz/h_MHz": {"HSE06": -37.4, "DD-PBE0": -36.5, "r²SCAN": -33.5, "PBEsol": -30.3}, "η_in_HSE06": 0.11}, {"nucleus": "¹⁷O", "count": 1, "place_Å": "-2.67 0.59 -0.13", "from_the_nearest_atom_with_the_most_spin_Å": 2.74, "neighbours": "2 Hf at 2.05 to 2.26 Å and 1 Zr at 2.17 Å", "spin_on_each_atom": {"HSE06": 0.109, "DD-PBE0": 0.111, "r²SCAN": 0.117, "PBEsol": 0.123}, "spin_in_its_sphere_in_HSE06": {"s": 0.004, "p": 0.092}, "isotropic_a_MHz": {"HSE06": -28.6, "DD-PBE0": -27.0, "r²SCAN": -32.8, "PBEsol": -20.4}, "core's_part_of_a_in_HSE06_MHz": 15.0, "axial_b_MHz": {"HSE06": -17.7, "DD-PBE0": -18.0, "r²SCAN": -18.8, "PBEsol": -18.6}, "principal_values_in_HSE06_MHz": [-64.0, -11.0, -10.7], "axis_of_b_in_HSE06": "1.00 0.03 0.06", "quadrupole_coupling_eQVzz/h_MHz": {"HSE06": 2.09, "DD-PBE0": 2.05, "r²SCAN": 1.94, "PBEsol": 1.9}, "η_in_HSE06": 0.79}, {"nucleus": "¹⁷O", "count": 1, "place_Å": "2.49 0.76 -0.07", "from_the_nearest_atom_with_the_most_spin_Å": 2.6, "neighbours": "2 Hf at 2.07 to 2.20 Å and 1 Zr at 2.17 Å", "spin_on_each_atom": {"HSE06": 0.097, "DD-PBE0": 0.1, "r²SCAN": 0.108, "PBEsol": 0.117}, "spin_in_its_sphere_in_HSE06": {"s": 0.003, "p": 0.084}, "isotropic_a_MHz": {"HSE06": -23.5, "DD-PBE0": -22.3, "r²SCAN": -27.3, "PBEsol": -17.3}, "core's_part_of_a_in_HSE06_MHz": 13.8, "axial_b_MHz": {"HSE06": -16.3, "DD-PBE0": -16.7, "r²SCAN": -18.0, "PBEsol": -18.2}, "principal_values_in_HSE06_MHz": [-56.1, -7.39, -7.07], "axis_of_b_in_HSE06": "0.90 0.44 0.01", "quadrupole_coupling_eQVzz/h_MHz": {"HSE06": -1.05, "DD-PBE0": -1.04, "r²SCAN": -1.02, "PBEsol": -1.05}, "η_in_HSE06": 0.99}, {"nucleus": "¹⁷O", "count": 1, "place_Å": "1.77 -1.97 -0.73", "from_the_nearest_atom_with_the_most_spin_Å": 2.75, "neighbours": "2 Zr at 2.14 to 2.28 Å and 2 Hf at 2.15 to 2.30 Å", "spin_on_each_atom": {"HSE06": 0.056, "DD-PBE0": 0.057, "r²SCAN": 0.06, "PBEsol": 0.063}, "spin_in_its_sphere_in_HSE06": {"s": 0.002, "p": 0.046}, "isotropic_a_MHz": {"HSE06": -17.0, "DD-PBE0": -16.0, "r²SCAN": -18.5, "PBEsol": -12.0}, "core's_part_of_a_in_HSE06_MHz": 7.57, "axial_b_MHz": {"HSE06": -9.18, "DD-PBE0": -9.26, "r²SCAN": -9.85, "PBEsol": -9.63}, "principal_values_in_HSE06_MHz": [-35.4, -7.92, -7.76], "axis_of_b_in_HSE06": "-0.63 0.69 0.35", "quadrupole_coupling_eQVzz/h_MHz": {"HSE06": 1.05, "DD-PBE0": 1.05, "r²SCAN": 1.06, "PBEsol": 1.06}, "η_in_HSE06": 0.81}, {"nucleus": "¹⁷⁷Hf", "count": 1, "place_Å": "0.90 2.08 0.71", "from_the_nearest_atom_with_the_most_spin_Å": 2.37, "neighbours": "6 O at 2.03 to 2.25 Å and 1 S at 2.37 Å", "spin_on_each_atom": {"HSE06": -0.01, "DD-PBE0": -0.009, "r²SCAN": -0.011, "PBEsol": -0.007}, "spin_in_its_sphere_in_HSE06": {"p": -0.001, "d": -0.01}, "isotropic_a_MHz": {"HSE06": -14.1, "DD-PBE0": -13.6, "r²SCAN": -15.3, "PBEsol": -10.8}, "axial_b_MHz": {"HSE06": -0.71, "DD-PBE0": -0.68, "r²SCAN": -0.77, "PBEsol": -0.52}, "principal_values_in_HSE06_MHz": [-15.6, -13.6, -13.3], "axis_of_b_in_HSE06": "0.63 0.70 0.33"}, {"nucleus": "¹⁷O", "count": 1, "place_Å": "-0.78 2.70 -0.64", "from_the_nearest_atom_with_the_most_spin_Å": 2.88, "neighbours": "2 Hf at 2.15 to 2.25 Å and 2 Zr at 2.18 to 2.23 Å", "spin_on_each_atom": {"HSE06": 0.02, "DD-PBE0": 0.02, "r²SCAN": 0.021, "PBEsol": 0.02}, "spin_in_its_sphere_in_HSE06": {"s": 0.001, "p": 0.016}, "isotropic_a_MHz": {"HSE06": -6.94, "DD-PBE0": -6.5, "r²SCAN": -7.08, "PBEsol": -4.59}, "core's_part_of_a_in_HSE06_MHz": 2.64, "axial_b_MHz": {"HSE06": -3.44, "DD-PBE0": -3.42, "r²SCAN": -3.49, "PBEsol": -3.18}, "principal_values_in_HSE06_MHz": [-13.8, -3.58, -3.42], "axis_of_b_in_HSE06": "-0.29 0.95 -0.11", "quadrupole_coupling_eQVzz/h_MHz": {"HSE06": -1.62, "DD-PBE0": -1.61, "r²SCAN": -1.63, "PBEsol": -1.56}, "η_in_HSE06": 0.36}, {"nucleus": "¹⁷O", "count": 1, "place_Å": "-1.32 -0.03 -2.71", "from_the_nearest_atom_with_the_most_spin_Å": 3.02, "neighbours": "2 Zr at 2.05 to 2.14 Å and 1 Hf at 2.14 Å", "spin_on_each_atom": {"HSE06": 0.017, "DD-PBE0": 0.018, "r²SCAN": 0.018, "PBEsol": 0.02}, "spin_in_its_sphere_in_HSE06": {"s": 0.001, "p": 0.015}, "isotropic_a_MHz": {"HSE06": -6.32, "DD-PBE0": -6.11, "r²SCAN": -6.82, "PBEsol": -5.43}, "core's_part_of_a_in_HSE06_MHz": 2.35, "axial_b_MHz": {"HSE06": -3.02, "DD-PBE0": -3.05, "r²SCAN": -3.18, "PBEsol": -3.16}, "principal_values_in_HSE06_MHz": [-12.4, -3.35, -3.25], "axis_of_b_in_HSE06": "0.40 -0.09 0.91", "quadrupole_coupling_eQVzz/h_MHz": {"HSE06": 2.16, "DD-PBE0": 2.11, "r²SCAN": 2.0, "PBEsol": 1.87}, "η_in_HSE06": 0.52}, {"nucleus": "⁹¹Zr", "count": 1, "place_Å": "0.45 -1.12 -2.19", "from_the_nearest_atom_with_the_most_spin_Å": 2.5, "neighbours": "6 O at 2.03 to 2.35 Å and 1 S at 2.50 Å", "spin_on_each_atom": {"HSE06": -0.007, "DD-PBE0": -0.006, "r²SCAN": -0.007, "PBEsol": -0.004}, "spin_in_its_sphere_in_HSE06": {"s": -0.002, "d": -0.006}, "isotropic_a_MHz": {"HSE06": 7.53, "DD-PBE0": 7.18, "r²SCAN": 8.05, "PBEsol": 5.56}, "axial_b_MHz": {"HSE06": 0.2, "DD-PBE0": 0.21, "r²SCAN": 0.19, "PBEsol": 0.27}, "principal_values_in_HSE06_MHz": [7.94, 7.34, 7.32], "axis_of_b_in_HSE06": "0.96 -0.20 0.18", "quadrupole_coupling_eQVzz/h_MHz": {"HSE06": -37.4, "DD-PBE0": -37.2, "r²SCAN": -36.6, "PBEsol": -35.9}, "η_in_HSE06": 0.19}], "agreement_between_methods": {"about": "Each is against HSE06. The overlap is 1 − Σ|s − s′|/Σ(|s| + |s′|) over all atoms, and is 1 where their spins are the same. The counts and the mean are over the shells above that have a principal value of 5 MHz or more in HSE06, and the mean is of the changes' sizes, in the principal value whose axis lies nearest to that of HSE06's largest. DD-PBE0 has nearly HSE06's share of exact exchange in this host, so their agreement is little test.", "DD-PBE0": {"overlap_of_the_atoms'_spins": 0.99, "shells_with_the_same_sign_of_a": "8 of 8", "same_strongest_shell": true, "mean_change_in_the_largest_principal_value_percent": 3}, "r²SCAN": {"overlap_of_the_atoms'_spins": 0.96, "shells_with_the_same_sign_of_a": "8 of 8", "same_strongest_shell": true, "mean_change_in_the_largest_principal_value_percent": 8}, "PBEsol": {"overlap_of_the_atoms'_spins": 0.9, "shells_with_the_same_sign_of_a": "8 of 8", "same_strongest_shell": true, "mean_change_in_the_largest_principal_value_percent": 14}}, "host_crystal": {"space_group": "Pc", "primitive_cell_Å": ["0.0000 5.0511 0.0000", "-0.0077 0.0000 5.0781", "5.2654 0.0000 -0.0080"], "supercell_matrix": [[-2, 1, -1], [1, -2, -1], [-1, -2, 1]], "nearest_image_Å": 12.5}, "run_times": ["a rough start in PBEsol or PBEsol+U, an HSE06 relaxation, and the couplings in HSE06 and then in the three other methods, in VASP (144 atoms): 14,864 s on 16 vCPUs (AMD EPYC)."]}